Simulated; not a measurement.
{"formula": "CoRh2Al4", "space_group": "P4/mmm", "property": "electric field gradients and quadrupole couplings", "method": {"name": "r²SCAN", "program": "dft", "known_error": "In our tests on 74 crystals, none a known magnet or with a U, 83 quadrupole couplings lay typically 10% from the measured ones, but small ones can be far off, and in four salts with nearly degenerate d orbitals Fe's Mössbauer splittings were mostly 1.6 to 3 times too large."}, "notes": ["The gradients are for atoms at rest. Vzz is the tensor's principal value of largest size. A coupling is the size of eQVzz/h, for the isotope's tabulated quadrupole moment Q (Stone, IAEA, INDC(NDS)-0833, 2021). A site's number counts its element's sites in the structure's order.", "The gradients are those of the magnetic state, whose order, uneven filling of the orbitals or slight distortion can give a site a gradient or an asymmetry that the structure's symmetry forbids. Where it makes a site's atoms differ, the largest is given. An NQR line leaves out the hyperfine field of that order, which would split it.", "The remaining notes are on the crystal's structure and ground state.", "r²SCAN puts the magnetic metals Cr, Fe and Co too low in energy beside many of their compounds, so one that has been made can seem unstable, most of all where that element is among its competing phases.", "r²SCAN can give a metal moments that are too large, or that the real one lacks, and can choose the wrong order."], "caution": "Some of these results are doubtful; see the notes after them.", "structure": {"cell": {"a": 4.152, "c": 5.759}, "sites": [["Co", "1a", 0, 0, 0], ["Rh", "1b", 0, 0, 0.5], ["Rh", "1c", 0.5, 0.5, 0], ["Al", "4i", 0, 0.5, 0.2517]], "relaxed_in": "r²SCAN", "starting_structure": "a calculated one from the Alexandria database"}, "values": {"sites": {"Co": {"Vzz_1e21_V_per_m2": null}, "Rh1": {"Vzz_1e21_V_per_m2": -3.53, "asymmetry": 0.0}, "Rh2": {"Vzz_1e21_V_per_m2": 6.19, "asymmetry": 0.0}, "Al": {"Vzz_1e21_V_per_m2": 1.41, "asymmetry": 0.71, "Vzz_axis": "at right angles to c", "isotope": "27Al", "quadrupole_coupling_size_MHz": 5.01, "highest_NQR_line_MHz": 1.39}}}, "ground_state": {"method": "r²SCAN", "program": "dft", "energy_above_hull_meV_per_atom": 60, "magnetic_order": "antiferromagnetic"}, "notes_on_the_results": {"notes": ["In 10²¹ V/m², Vzz comes out as −0.15 (asymmetry 0.00) at Co. That isn't given as a value, since it changes much with the k-points.", "By Löwdin's projections, Al's p orbital along the axis of Vzz holds 0.66 electrons, and the two across it 0.75 each on average. These counts move charge from anions to cations, so they compare only between sites with like neighbours, and to about 0.03 electron. In our tests an imbalance of under 0.2 electron followed the gradient poorly.", "At Rh1 and Rh2, a coarser mesh of k-points may change the gradient by up to a quarter, or by 0.04 × 10²¹ V/m² where it is small."]}, "run_times": {"this_property": ["r²SCAN single point with electric field gradients, 2 runs (14 atoms, spin-polarised): 28 s (432 k-points) and 49 s (972 k-points) on 16 vCPUs (AMD EPYC).", "r²SCAN single point (14 atoms, 432 k-points, spin-polarised): 33 s on 16 vCPUs (AMD EPYC).", "Together these used 29 vCPU-minutes."]}}